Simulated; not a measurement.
{"formula": "PaSc3Ru3", "space_group": "R3m", "property": "relaxed structure and formation energy", "method": {"name": "r²SCAN", "program": "dft", "known_error": "On compounds of Pa to Cm in our tests, with or without rVV10, it missed over 50 measured formation enthalpies by 0.07 to 0.08 eV per atom and 147 volumes by 2.2% on average."}, "notes": ["The values with spin–orbit coupling rest on a further run, with no atom moved. All the others leave it out. With Pa to Cm we haven't tested the coupling's effect on the formation energy against measurement, and it can differ much between functionals and between programs.", "The hull is built from a list of measured and predicted phases of these elements, in the same method. Most of those were relaxed by a learned potential and then loosely by DFT, which in a few left the potential's cell as it was.", "In our tests the cohesive energies of 22 transition metals missed by 0.4 eV per atom on average, and a compound carries its elements' errors in proportion.", "In our tests the cohesive energies of Th to Cm missed by up to 1 eV per atom.", "The states at the Fermi level are averaged over about 0.1 eV.", "Our list of phases has no other structure of this formula, so none was compared.", "Few compounds of Pa have been made, so a missing competing phase is likelier than usual.", "Protactinium has no stable isotope, so this crystal is radioactive.", "DFT can miss strong correlation in the 5f bands of protactinium, so the real states at the Fermi level may be quite different."], "values": {"formation_energy_eV_per_atom": -0.614, "energy_above_hull_meV_per_atom": 0, "cohesive_energy_eV_per_atom": 5.95, "band_gap_eV": 0.0, "states_at_fermi_level_per_eV_per_atom": 0.41, "unenhanced_sommerfeld_coefficient_mJ_per_K2_per_mol_of_atoms": 0.96, "density_g_per_cm3": 8.32, "volume_Å3_per_atom": 19.07, "magnetic_order": "none", "formation_energy_with_spin_orbit_eV_per_atom": -0.619, "band_gap_with_spin_orbit_eV": 0.0, "states_at_fermi_level_with_spin_orbit_per_eV_per_atom": 0.36, "dimensions_of_bonding": 3, "is_polar": true, "nearest_neighbours_Å": {"Pa–Ru": 2.48, "Sc–Ru": 2.7}, "neighbours": {"Pa": "6 Ru (3 at 2.48 and 3 at 3.19 Å) and 9 Sc (3 at 3.30, 3 at 3.42 and 3 at 3.64 Å)", "Sc": "6 Ru at 2.70 to 2.98 Å, 3 Pa (1 at 3.30, 1 at 3.42 and 1 at 3.64 Å) and 6 Sc (4 at 3.34 and 2 at 3.63 Å)", "Ru": "2 Pa at 2.48 and 3.19 Å and 6 Sc at 2.70 to 2.98 Å"}, "shortest_distances_of_other_pairs_Å": {"Ru–Ru": 3.23}, "lowest_mixture_of_other_formulas": [{"formula": "PaSc3Ru4", "space_group": "R-3m", "share_of_atoms": 0.686, "formation_energy_eV_per_atom": -0.705, "structure_is_by_analogy": true}, {"formula": "Sc2Ru", "space_group": "I4/mmm", "share_of_atoms": 0.257, "formation_energy_eV_per_atom": -0.506, "structure_is_from": "OQMD"}, {"formula": "Pa", "share_of_atoms": 0.057}], "energy_above_that_mixture_meV_per_atom": 0}, "structure": {"cell": {"a": 9.021, "c": 5.682}, "sites": [["Pa", "3a", 0, 0, 0], ["Sc", "9b", 0.1341, 0.8659, 0.4753], ["Ru", "9b", 0.1579, 0.8421, 0.9551]], "relaxed_in": "r²SCAN", "before_relaxation": {"source": "a calculated one from the Alexandria database", "space_group": "R3m", "cell": {"a": 9.058, "c": 5.704}, "sites": [["Pa", "3a", 0, 0, 0], ["Sc", "9b", 0.1344, 0.8656, 0.4688], ["Ru", "9b", 0.1605, 0.8395, 0.9427]]}}, "notes_on_the_results": {"notes": ["DFT reaches this structure both by itself and after a learned potential has taken the relaxation's first steps. No distortion of lower symmetry was looked for, except any that an order of spins or orbitals brings, so the crystal may be unstable against one.", "The formation energy is relative to tetragonal Pa, hcp Sc (ferromagnetic in r²SCAN, unlike the real metal; the moments lower that metal by about 40 meV per Sc atom) and hcp Ru.", "No lower state came from starting with parallel spins."]}, "run_times": {"relaxation_and_ground_state": ["The learned potential PET-MAD, first guess at the structure, which DFT may not use (7 atoms): 12 s on 4 vCPUs (Intel Xeon).", "r²SCAN single point, 6 runs (7 atoms): from 10 s (7×7×7 k-mesh, light settings) to 49 s (7×7×7 k-mesh, spin-polarised, light settings) on 4 vCPUs, summing to 2.4 min.", "r²SCAN relaxation, 2 runs (7 atoms): 94 s (5×5×5 k-mesh, 8 steps) and 96 s (7×7×7 k-mesh, 10 steps) on 4 vCPUs (Intel Xeon).", "r²SCAN single point with band energies (7 atoms, 7×7×7 k-mesh, bands at 189 k-points): 51 s on 4 vCPUs (Intel Xeon Platinum 8375C).", "r²SCAN single point with density of states (7 atoms, 180 k-points, 1,440-point k-mesh for the density of states): 20 s on 4 vCPUs (Intel Xeon 6975P-C).", "r²SCAN+SOC single point with density of states (7 atoms, 180 k-points, 1,440-point k-mesh for the density of states): 6 s on one H100 GPU.", "Together these used 28 vCPU-minutes and 6 s of an H100."]}}